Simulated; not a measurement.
{"molecule": "InCl(OH)2", "what": "The cross section and rate for the ionisation of chlorodihydroxoindium by electrons, with its polarisability, in the gas", "formula": "H2ClInO2", "ligands": {"OH": "hydroxo"}, "about": "Each species is calculated as one molecule in vacuum, in its lowest form found. Molecules are chosen to fill series, and some have never been made.", "series": ["The ions of MCl(OH)2, in the gas", "The ions of In(OH)2X, in the gas", "The ions of InClX2, in the gas", "The ions of InCl₃₋ₙ(OH)ₙ, in the gas", "The ions of InCl(OH)ₙ, in the gas"], "method": {"structure": "The lowest form found of the neutral, a singlet, from starts that the learned potential OrbMol-v2 proposed. It was relaxed in ωB97X-D3(BJ), in PySCF.", "cross_section": "The binary-encounter-Bethe (BEB) model of Kim and Rudd (Phys. Rev. A 50, 3954), a formula with no fitted constant, on the binding and kinetic energies of Hartree–Fock orbitals from PySCF 2.15.1. Those are in def2-TZVP. The level with the largest share (100%) of the orbital that ωB97X-D3(BJ)'s ion lacks is moved to ωB97M-V's vertical ionisation energy, as is any that lies above that, and the others keep Hartree–Fock's energies, which are often too deep. The rates depend strongly on those levels, so they're rougher than the peak. It's the total over all the ions that a collision gives, but leaves out excitation followed by autoionisation. Orbitals of like energies are listed together. Atoms beyond Ne have that basis uncontracted, and SBKJC core potentials, after Huo and Kim (Chem. Phys. Lett. 319, 576). Ionisation from those cores is left out.", "on_G₀W₀'s_levels": "The same sum, on ωB97X-D3(BJ)'s orbitals in that basis, with their binding energies from PySCF's G₀W₀ (density-fitted, by analytic continuation), and with no level moved. Each estimates a band of the photoelectron spectrum, without spin–orbit coupling, though beyond about 20 eV a real band often breaks up into satellites. Levels that DFT puts deeper than 40 eV only keep DFT's energies, and are marked so. A level's make-up is Löwdin's, in the free atoms' orbitals.", "dipole_and_polarisability": "ωB97M-V without its VV10 term, in PySCF, with all electrons in x2c-TZVPPall and diffuse functions. The polarisability is the electronic part alone, from the dipole in small static fields."}, "checks_against_measurements": ["On 13 measured peak cross sections of main-group molecules (etchants, CO2 and halides of Si, Ga, Ge and Sn), BEB on Hartree–Fock's levels is off by a mean of 1.54 Å² (20.6%), and it misses the limits that were set beforehand (20% in values, 50% in their differences, and 85% of those with the right sign). Its mean signed error is -9.8%, and its largest is 3.71 Å². Its differences between related molecules are 38% off, and 10 of the 11 that are clearly not zero have the right sign. On those 13, BEB on G₀W₀'s levels is off by 22.7%, and misses the limits too. On 7 more (alcohols, oxides of nitrogen and C2H2), which are too few to judge, the two are off by 12.5% and 20.6%, or 16.1% and 19.5% with a rough value for SiMe4.", "The rates, and the cross sections away from the peak, aren't checked.", "On 240 measured photoelectron bands up to 20 eV, of 50 small closed-shell molecules with no metal (matched in order), G₀W₀ is off by a mean of 0.24 eV (1.6%) and at most 1.0 eV, which passes the limit of 3% that was set beforehand. On 58 measured first bands of closed shells, many with heavy atoms, G₀W₀ is off by a mean of 0.15 eV (1.3%) and at most 0.5 eV, which passes the limit of 3% that was set beforehand. Radicals' aren't checked.", "On 16 measured polarisabilities (of hydrides, halides, three metallocenes and OsO4), ωB97M-V is off by a mean of 0.31 Å³ (3.6%), which passes the limit of 6% that was set beforehand, as do its trends. It had no case like this one, so this counts as unchecked."], "vertical_ionisation_energy_eV": {"ωB97M-V": 11.58, "PBE0-D3(BJ)": 11.05, "r²SCAN-D4": 10.66, "B2GP-PLYP-D3(BJ)": 11.48, "CCSD(T)": 11.65}, "Hartree–Fock_orbitals_[binding_eV,kinetic_eV,electrons]": [[12.5, 30.0, 2], [12.7, 25.7, 2], [12.9, 45.8, 2], [13.3, 60.7, 2, "moved to the ionisation energy"], [13.9, 52.9, 4], [15.4, 38.8, 2], [17.1, 57.9, 2], [18.3, 48.5, 2], [28.1, 69.6, 2], [29.2, 120.3, 8], [30.3, 70.0, 2], [35.6, 73.2, 4], [98.7, 89.5, 6], [145.9, 59.6, 2], [559.3, 794.5, 4]], "BEB_cross_section_Å²": {"12 eV": 0.0252, "15 eV": 0.831, "20 eV": 2.88, "30 eV": 5.84, "50 eV": 8.81, "70 eV": 9.76, "100 eV": 9.89, "200 eV": 8.42, "500 eV": 5.28, "1000 eV": 3.3}, "its_peak": {"eV": 88, "Å²": 9.94}, "BEB_rate_coefficient_for_Maxwellian_electrons_m³_per_s": {"kT = 2 eV": {"value": 1.1e-16, "with_the_methods'_highest_and_lowest_ionisation_energies": [1.1e-16, 1.3e-16]}, "kT = 3 eV": {"value": 1.2e-15, "with_the_methods'_highest_and_lowest_ionisation_energies": [1.2e-15, 1.3e-15]}, "kT = 5 eV": {"value": 9.7e-15, "with_the_methods'_highest_and_lowest_ionisation_energies": [9.6e-15, 1e-14]}, "kT = 10 eV": {"value": 5.8e-14, "with_the_methods'_highest_and_lowest_ionisation_energies": [5.8e-14, 6e-14]}}, "on_G₀W₀'s_levels": {"G₀W₀_levels_[binding_eV,kinetic_eV,electrons,make-up]": [[11.7, 62.3, 2, "98% O 2p"], [11.8, 36.2, 4, "70% Cl 3p, 29% O 2p"], [11.9, 51.5, 2, "54% O 2p, 40% Cl 3p"], [12.4, 43.1, 2, "58% O 2p, 30% Cl 3p"], [12.7, 48.1, 2, "67% O 2p, 23% Cl 3p"], [14.3, 36.1, 2, "42% Cl 3p, 31% O 2p"], [15.8, 61.3, 2, "71% O 2p"], [17.1, 48.1, 2, "65% O 2p"], [24.4, 84.3, 2, "60% In 4d, 33% Cl 3s"], [25.8, 118.0, 8, "94% In 4d"], [26.1, 55.0, 2, "51% Cl 3s, 42% In 4d"], [30.7, 73.9, 4, "71% O 2s"], [86.3, 89.8, 6, "100% In 4p", "DFT's"], [129.4, 60.4, 2, "99% In 4s", "DFT's"], [523.0, 793.9, 4, "100% O 1s", "DFT's"]], "BEB_cross_section_Å²": {"12 eV": 0.0613, "15 eV": 1.3, "20 eV": 3.62, "30 eV": 6.91, "50 eV": 10.2, "70 eV": 11.1, "100 eV": 11.2, "200 eV": 9.45, "500 eV": 5.88, "1000 eV": 3.66}, "its_peak": {"eV": 86, "Å²": 11.3}, "BEB_rate_coefficient_for_Maxwellian_electrons_m³_per_s": {"kT = 2 eV": 1.6e-16, "kT = 3 eV": 1.7e-15, "kT = 5 eV": 1.2e-14, "kT = 10 eV": 7e-14}, "agreement": "Its first level, at 11.70 eV, is 1% above ωB97M-V's vertical ionisation energy. Its peak is 13% above that on Hartree–Fock's levels, and its rate at kT = 3 eV is 39% above theirs."}, "in_ωB97M-V": {"dipole_moment_D": 0.85, "mean_polarisability_Å³": 8.41}, "atoms_in_ωB97X-D3(BJ)_Å": "In 0.000 0.000 0.000; Cl -2.074 0.380 -0.949; O 0.114 -0.851 1.761; H -0.754 -1.056 2.120; O 1.613 0.536 -0.973; H 1.406 0.943 -1.819", "run_times": ["ωB97X-D3(BJ) relaxations of a neutral species, with its vibrations, and its single points in four functionals and with spin–orbit coupling, and its ions at that structure, its Hartree–Fock orbitals and its dipole in small fields, in PySCF (6 atoms): 486 s on 4 vCPUs (Intel Xeon).", "ωB97X-D3(BJ) single points of a neutral and its cation, with the neutral's Hartree–Fock orbitals and G0W0 levels, in PySCF (6 atoms): 46 s on 4 vCPUs (AMD EPYC)."]}